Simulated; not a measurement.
{"formula": "CsNa2Cu2Cl6", "space_group": "P-1", "property": "relaxed structure and formation energy", "method": {"name": "r²SCAN+rVV10", "program": "dft"}, "notes": ["DFT took every step of the relaxation. No distortion of lower symmetry was looked for, except any that an order of spins or orbitals brings, so the crystal may be unstable against one.", "The hull is built from a list of measured and predicted phases of these elements, in the same method. Most of those were relaxed by a learned potential and then loosely by DFT, which in a few left the potential's cell as it was.", "In our tests the cohesive energies of 22 transition metals missed by 0.4 eV per atom on average, and a compound carries its elements' errors in proportion.", "The states at the Fermi level are averaged over about 0.1 eV.", "A label such as Cl1 counts that element's sites, in the structure's order.", "The formation energy is relative to bcc Cs, bcc Na, fcc Cu and Cl₂ molecules.", "Our list of phases has no other structure of this formula, so none was compared.", "r²SCAN binds monovalent Cu in halides too weakly against divalent Cu and the metal, by 0.3 to 0.5 eV for each Cu atom in our tests against measurement. So it makes the real CuCl, CuBr and CuI unstable, and halides with less Cu too stable.", "Without a U, r²SCAN+rVV10 can turn an insulating oxide or halide with moments into a metal.", "r²SCAN+rVV10 can give a metal moments that are too large, or that the real one lacks, and can choose the wrong order."], "caution": "Some of these results are doubtful; see the notes after them.", "values": {"formation_energy_eV_per_atom": -1.477, "energy_above_hull_meV_per_atom": 93, "cohesive_energy_eV_per_atom": 3.22, "band_gap_eV": 0.0, "states_at_fermi_level_per_eV_per_atom": 0.56, "unenhanced_sommerfeld_coefficient_mJ_per_K2_per_mol_of_atoms": 1.31, "density_g_per_cm3": 2.95, "volume_Å3_per_atom": 26.56, "magnetic_order": "ferromagnetic", "kind_of_order_is_decided_in_this_method": false, "net_moment_μB_per_formula_unit": 1.0, "dimensions_of_bonding": 3, "is_polar": false, "nearest_neighbours_Å": {"Cu–Cl": 2.2, "Na–Cl": 2.74, "Cs–Cl": 3.39}, "neighbours": {"Cs": "6 Cl (4 at 3.39 and 2 at 3.43 Å) [CsCl₆ octahedron, angles 76 to 104°]", "Na": "6 Cl at 2.74 to 2.99 Å", "Cu": "4 Cl at 2.20 to 2.43 Å and 1 Cu at 2.90 Å [CuCl₄, with angles of 99, 102, 106 and 147°]", "Cl1": "2 Cu at 2.38 and 2.43 Å (74° apart), 2 Na at 2.75 and 2.88 Å and 1 Cs at 3.43 Å", "Cl2": "1 Cu at 2.20 Å, 2 Na at 2.74 and 2.99 Å and 1 Cs at 3.39 Å", "Cl3": "1 Cu at 2.22 Å, 2 Na at 2.76 and 2.85 Å and 1 Cs at 3.39 Å"}, "shortest_distances_of_other_pairs_Å": {"Na–Cu": 3.59}, "lowest_mixture_of_other_formulas": [{"formula": "NaCl", "space_group": "Fm-3m", "share_of_atoms": 0.364, "formation_energy_eV_per_atom": -2.147, "structure_is_from": "the Materials Project"}, {"formula": "CsCu4Cl7", "space_group": "Pmn2_1", "share_of_atoms": 0.327, "formation_energy_eV_per_atom": -1.042, "structure_is_from": "Alexandria"}, {"formula": "Cs3Cu3Cl8", "space_group": "C2/c", "share_of_atoms": 0.255, "formation_energy_eV_per_atom": -1.496, "structure_is_by_analogy": true}, {"formula": "CsCu2Cl3", "space_group": "P-1", "share_of_atoms": 0.054, "formation_energy_eV_per_atom": -1.24, "structure_is_by_analogy": true}], "energy_above_that_mixture_meV_per_atom": 93}, "structure": {"cell": {"a": 7.165, "b": 7.604, "c": 7.869, "alpha": 115.69, "beta": 120.01, "gamma": 99.41}, "sites": [["Cs", "1a", 0, 0, 0], ["Na", "2i", 0.325, 0.9569, 0.6387], ["Cu", "2i", 0.4203, 0.4987, 0.7896], ["Cl", "2i", 0.1776, 0.2578, 0.8011], ["Cl", "2i", 0.2689, 0.7305, 0.8163], ["Cl", "2i", 0.5154, 0.2759, 0.5902]], "relaxed_in": "r²SCAN+rVV10", "before_relaxation": {"source": "a calculated one from the Alexandria database", "space_group": "P-1", "cell": {"a": 7.467, "b": 7.555, "c": 7.831, "alpha": 113.76, "beta": 116.79, "gamma": 92.67}, "sites": [["Cs", "1a", 0, 0, 0], ["Na", "2i", 0.3109, 0.9627, 0.6383], ["Cu", "2i", 0.3138, 0.4427, 0.7207], ["Cl", "2i", 0.0857, 0.2543, 0.7373], ["Cl", "2i", 0.348, 0.7647, 0.885], ["Cl", "2i", 0.4305, 0.2382, 0.5274]]}}, "notes_on_the_results": {"notes": ["The crystal's relaxation moved far from the starting structure.", "Through its 6 Cl, Na shares edges with 3 Na and 2 Cu, and corners with 4 Cu. Through its 4 Cl, Cu shares edges with 2 Na and 1 Cu, and corners with 4 Na. That count leaves out Cs.", "Started from a learned potential's guess instead, DFT relaxes the crystal into another form, which isn't clearly lower.", "The CsCu₂Cl₃ in the mixture lies 31 meV per atom below a measured form, which is in space group Cmcm (COD 7246301).", "The magnetic order is undecided, since the lowest states are too close to rank with confidence.", "Any gap is under 0.05 eV. Its Fermi level lies about 0.1 eV below a gap of about 3.3 eV, with 1 hole between them for every 11 atoms."], "on_the_method": {"known_error": "On compounds with a large volume per atom in our tests, it missed measured formation enthalpies by 0.06 eV per atom and volumes by 1.7% on average. Its competing phases and elements may have used any of our builds. Put on one zero, their energies agreed within 0.13 meV per atom in nine of ten, but about one magnetic run in fifty ended in another state."}}, "run_times": {"relaxation_and_ground_state": ["The learned potential PET-MAD, first guess at the structure, which DFT may not use (11 atoms): 17 s on 4 vCPUs (AMD EPYC).", "r²SCAN+rVV10 single point, 60 runs: from 5 s (11 atoms, 72 k-points, light settings) to 1.7 min (22 atoms, 168 k-points, spin-polarised) on 16 vCPUs, summing to 20 min.", "r²SCAN+rVV10 relaxation, 5 runs (11 atoms, spin-polarised): from 7 s (72 k-points, 2 steps) to 2.4 min (150 k-points, 16 steps) on 16 vCPUs, summing to 4.0 min.", "r²SCAN+rVV10 single point with band energies, 2 runs (11 atoms, 336 k-points, spin-polarised): 52 s (bands at 7 k-points) and 1.7 min (bands at 445 k-points) on 16 vCPUs (Intel Xeon).", "Together these used 7.0 vCPU-hours."]}}